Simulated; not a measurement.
{"formula": "Cs2AuIF8", "space_group": "Immm", "property": "Mössbauer parameters", "of": {"nucleus": "197Au"}, "method": {"name": "r²SCAN", "program": "dft", "known_error": "Those of linear gold(I) were 11 to 38% too small, and those of square-planar gold(III) up to 1.9 mm/s off, most of all where the measured one is near zero."}, "notes": ["Spin–orbit coupling is left out, which can move the gradients at and beside Au and I. In our tests it moved some heavy elements' by next to nothing, and Bi's in Bi₂Se₃ by over half.", "The remaining notes are on the crystal's structure and ground state.", "In our tests on compounds of Rh, Ir, Pd, Pt or Au with oxygen or a halogen, the gap in r²SCAN was typically 30 to 50% narrower than HSE06's, which may itself be too wide."], "structure": {"cell": {"a": 5.382, "b": 6.88, "c": 12.72}, "sites": [["Cs", "4i", 0, 0, 0.2188], ["Au", "2b", 0, 0.5, 0.5], ["I", "2d", 0.5, 0, 0.5], ["F", "4g", 0, 0.2043, 0], ["F", "4j", 0.5, 0, 0.339], ["F", "8l", 0, 0.3059, 0.3897]], "relaxed_in": "r²SCAN", "starting_structure": "a calculated one, made by putting other elements into a structure from the Materials Project or the Crystallography Open Database and relaxing it with the learned potential PET-OMat"}, "values": {"sites": {"Au": {"isomer_shift_mm_per_s": null, "quadrupole_splitting_mm_per_s": -1.86, "Vzz_1e21_V_per_m2": -17.4, "asymmetry": 0.25, "Vzz_axis": "along a"}}}, "ground_state": {"method": "r²SCAN", "program": "dft", "energy_above_hull_meV_per_atom": 21, "magnetic_order": "none"}, "notes_on_the_results": {"notes": ["The parameters are for atoms at rest. Velocities are for the γ ray of 77.3 keV. The splitting has the sign of eQVzz, for the ground level's tabulated quadrupole moment Q of +547 mb (Stone, IAEA, INDC(NDS)-0833, 2021).", "At Au the isomer shift comes out as −0.40 mm/s.", "By Löwdin's projections in the DFT code, Au's d orbitals hold 8.83 electrons, and dxy + dx²−y² − (dxz + dyz)/2 − dz² is −0.89, with z along the axis of Vzz. These counts move charge from anions to cations, so they compare only between sites with like neighbours, and to about 0.03 electron. A positive imbalance makes Vzz more positive, but uneven p orbitals, which aren't counted, often outweigh it.", "The isomer shift is against a source in Pt, from the density at the nucleus by a straight line that is fitted to the measured shifts of 12 sites. It misses those by nearly a fifth of their range, so the shift isn't given as a value."]}, "run_times": {"this_property": ["r²SCAN single point with electric field gradients (12 atoms, 147 k-points): 37 s on 4 vCPUs (Intel Xeon).", "r²SCAN single point (12 atoms, 147 k-points): 13 s on 4 vCPUs (AMD EPYC).", "Together these used 3.3 vCPU-minutes."]}}